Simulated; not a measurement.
{"formula": "Sr2GaNbO6", "space_group": "I4/m", "property": "dielectric response", "method": {"name": "r²SCAN perturbation theory, at 0 K", "program": "dft", "known_error": "In our tests against measurements, in r²SCAN, electronic permittivities under 5, in transition metals' compounds, were typically 10% off (4 crystals), and static ones from 20 to 40 were 16% off (20, mostly measured at room temperature)."}, "notes": ["The indices and the reflectance, at normal incidence, hold well below the gap and above the vibrations, and the polarisability is by Clausius and Mossotti's relation. A single permittivity is a mean over directions, and the single index and the reflectance follow from the mean electronic permittivity. The principal indices are listed lowest first, and the birefringence is their spread.", "Tensors have x along a and y in the plane of a and b, and a Born tensor is that of the atom at its site's listed position, with a row for each direction of the field. An element's sites are numbered in the structure's order.", "The listed frequencies are harmonic, at Γ and transverse, with each degenerate set given once. Stability away from Γ wasn't calculated.", "The remaining notes are on the crystal's structure and ground state.", "In a wide-gap oxide of Ti, V, Nb, Ta, Mo or W, the gap in r²SCAN is typically 0 to 15% below the measured edge of absorption, by our tests."], "caution": "Some of these results are doubtful; see the notes after them.", "values": {"static_permittivity": 29.8, "electronic_permittivity": 4.4, "ionic_permittivity": 25.4, "refractive_index": 2.1, "principal_refractive_indices": [2.094, 2.094, 2.102], "birefringence": 0.008, "reflectance_below_the_gap": 0.125, "electronic_polarisability_Å3_per_formula_unit": 15.5, "static_permittivity_tensor": [[30.7, 0, 0], [0, 30.7, 0], [0, 0, 27.9]], "electronic_permittivity_tensor": [[4.38, 0, 0], [0, 4.38, 0], [0, 0, 4.42]], "born_charges_e": [{"site": "Sr", "mean": 2.53, "tensor": [[2.51, -0.05, 0], [0.05, 2.51, 0], [0, 0, 2.59]]}, {"site": "Ga", "mean": 4.3, "tensor": [[4.29, 0.23, 0], [-0.23, 4.29, 0], [0, 0, 4.31]]}, {"site": "Nb", "mean": 6.54, "tensor": [[6.54, -0.11, 0], [0.11, 6.54, 0], [0, 0, 6.54]]}, {"site": "O1", "mean": -2.65, "tensor": [[-1.89, -0.04, 0], [0.04, -1.89, 0], [0, 0, -4.18]]}, {"site": "O2", "mean": -2.65, "tensor": [[-3.23, -1.11, 0], [-1.14, -2.8, 0], [0, 0, -1.92]]}], "infrared_active_frequencies_cm-1": [139, 155, 238, 243, 266, 329, 331, 605, 606], "permittivity_that_each_adds": [7.15, 2.31, 8.0, 4.65, 0.65, 0.46, 0.86, 0.87, 0.42], "other_optical_frequencies_cm-1": [20, 137, 138, 142, 274, 435, 435, 534, 535, 835], "highest_polar_longitudinal_frequency_cm-1": 759}, "structure": {"cell": {"a": 5.562, "c": 7.928}, "sites": [["Sr", "4d", 0, 0.5, 0.25], ["Ga", "2a", 0, 0, 0], ["Nb", "2b", 0, 0, 0.5], ["O", "4e", 0, 0, 0.2501], ["O", "8h", 0.2219, 0.2778, 0]], "relaxed_in": "r²SCAN", "starting_structure": "a calculated one from the Materials Cloud three-dimensional crystals database, as copied in the data set Massive Atomic Diversity"}, "ground_state": {"method": "r²SCAN", "program": "dft", "energy_above_hull_meV_per_atom": 0, "magnetic_order": "none"}, "notes_on_the_results": {"notes": ["Of the 25.4 that the ions add to the mean permittivity, 8.00 comes from the vibration at 238 cm⁻¹ (kinetic energy 49% O and 45% Ga), 7.15 from that at 139 cm⁻¹ (58% Sr and 26% O) and 4.65 from that at 243 cm⁻¹ (50% Ga and 47% O). The polar vibrations' mean frequency, weighted by what each adds and taken over inverse squares, is 189 cm⁻¹.", "The lowest optical vibration's kinetic energy is 98% O, and the highest one's 100% O.", "The lowest vibration at Γ, at 20 cm⁻¹, is too near zero to tell whether the crystal would distort.", "The structure's symmetry forbids piezoelectricity."]}, "run_times": {"this_property": ["r²SCAN DFPT Γ-point phonons, permittivity and Born charges with their ground state (10 atoms, 4×4×4 k-mesh, 4×4×4 k-mesh for the field's response in a reduced basis): 67 s on 16 vCPUs (AMD EPYC)."]}}